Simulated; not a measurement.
{"property": "formation energy and charge levels of a defect in a 2D semiconductor or insulator", "host": "monolayer MoTe₂ (2H)", "formula": "MoTe2", "defect": "an adatom of S", "symbol": "S_ad", "series": ["Adatoms on monolayer MoTe₂, with what is put in changing", "Monolayers with S as an adatom, with the host changing"], "method": "Plane-wave PAW DFT in our DFT code, on a free-standing monolayer that repeats only in its plane, with no symmetry and no vibrations. r²SCAN+rVV10 made 76 rough relaxations in a cell of 36 sites at one k-point, from different sites, remade bonds, random moves and net spins, and from the lowest neutral shapes among 120 relaxations in the learned potential PET-MAD and in another. r²SCAN+rVV10 relaxed the lowest few at each charge in the main cell of 108 sites at Γ, and HSE06, which has no dispersion here, relaxed the lowest few of those, and each charge's shape at the next. r²SCAN+rVV10 also tried HSE06's lowest. rev-vdW-DF2 relaxed only r²SCAN+rVV10's lowest, or failing that HSE06's. Each of these three functionals has its own lattice, which is held. Forces were brought under 0.025 eV/Å. The charges from −2 to +2 were tried. The screened hybrid is a single point on HSE06's structure. It is r²SCAN with a share of exact exchange that follows the sheet's calculated screening, from 5% at short range to 100% at long range. Spin–orbit coupling is only in the values that name it, which are single points with any moment along the normal. Each listed charge's lowest state in the main cell was tested by our DFT code's search for lower electronic states. A charged cell is corrected to a lone defect by our own form of the dielectric-slab correction (after Komsa and others, Phys. Rev. X 4, 031044), with r²SCAN+rVV10's static polarisabilities and the far atoms' potentials.", "lab_check_and_known_error": "This kind missed its lab check for levels, sites and ionisation energies, and passed it for the type of doping. The levels were measured by tunnelling in Mo and W dichalcogenides on substrates, while these sheets are free, and are themselves uncertain by 0.1 to 0.35 eV. With spin–orbit shifts added, HSE06's one-electron levels missed 21 measured depths by 0.30 eV on average (14% of the gap, against a mark of 10%), mostly by being shallower, and ordered 87% of clearly different pairs rightly. Its charge transition levels missed 12 by 0.29 eV (15%), the screened hybrid's by 0.27 (14%), and both ordered only 55% rightly. HSE06 had the measured type of doping in 24 of 26 cases, and the site, shape or spin in 10 of 14, some of them measured on thicker crystals, and two hosts' ionisation energies missed by 3% on average. Before doubtful measurements were set aside those were 25 of 29, 10 of 15 and, for three hosts, 6%. No formation energy was checked against a measurement. In r²SCAN+rVV10, and mostly in Mo and W dichalcogenides, a cell about twice as large moved formation energies and levels by 0.02 eV on average (under 1% of the mean energy or gap), though a shallow carrier's can move by 0.2. In that functional VASP repeated 49 formation energies to 0.02 eV on average (0.7% of their mean size), and 99 levels to under 0.01 eV (0.3% of the gap). In 59 cases from across this kind, a search with three times the starts found an HSE06 state that was over 0.1 eV lower (4% of a typical gap) at 10 of 195 charges, by up to 0.85 eV, though at none in a Mo or W dichalcogenide.", "definitions": "A defect counts as named while its guests stay near their sites and no other atom leaves its own by most of a bond. Other defects of the same atoms, such as swaps, weren't searched in full. Charge transition levels are thermodynamic, between the lowest shapes and spins found at each charge, and include the weakly screened energy of charging a sheet in vacuum. Of the band gaps, only the screened hybrid's and G₀W₀'s have that energy too, so a level just beyond another method's edge (a negative depth) can be inside a free sheet's gap. The screened hybrid's depths can be a few tenths of an eV too large, as its gap is mostly wider than G₀W₀'s and lacks spin–orbit coupling. A substrate or a dielectric would narrow the gap, and make donors and acceptors shallower. A carrier spreads over the cell if its mean weight on the outer half of the atoms is over 60% of that on all. A charge that is only such a carrier isn't counted, and a method that doesn't hold a charge has no value for its levels. A defect that is positive at mid-gap acts as a donor, and one that is negative as an acceptor, while a neutral one may still be a deep trap. There two charges are given where a level lies within 0.1 eV, and a neutral defect's spread carrier counts as given up. The screening length is 2π times the in-plane polarisability. One-electron levels are Kohn–Sham eigenvalues above that method's valence band, aligned by the far atoms with no charge correction. They're among the ten bands on either side of the last filled one, less those that spread over the cell. Without spin or spin–orbit coupling each holds two electrons. HSE06's solid reservoirs have r²SCAN+rVV10's cells, which are scaled to its own minimum unless they hold layers, chains or molecules. In a limit that is rich in one of the host's elements, the monolayer sets the other's, and no further compound is considered. A method in which the monolayer is unstable against its elements has no such limits. Heights count from the bent sheet, and nearest atoms are in Å from the defect's middle, with z along the normal. Moments are Hirshfeld's. A small v is a vacancy.", "notes": ["S_ad(-1) has opposed moments in HSE06, which favours them, so it may be a broken-symmetry stand-in for the true spin state. Its largest moment is 0.7 μB there, and 0.6 in r²SCAN+rVV10.", "At the charge +2, r²SCAN+rVV10 didn't hold a further hole at the defect.", "At the charge +1, r²SCAN+rVV10 didn't hold a further hole at the defect.", "In HSE06 the level to the charge -2 lies well inside the conduction band, and isn't listed.", "In HSE06 and the screened hybrid the charge -1 is stable over less than 0.15 eV, which is within the method's error."], "host_values": {"lattice_constants_Å": {"HSE06": [3.512], "r²SCAN+rVV10": [3.54], "rev-vdW-DF2": [3.538]}, "bonds_in_HSE06_Å": {"Mo–Te": [2.7]}, "band_gap_eV": {"HSE06": 1.57, "screened hybrid": 1.9, "r²SCAN+rVV10": 1.17, "rev-vdW-DF2": 1.11, "r²SCAN+rVV10 with spin–orbit coupling": 1.04, "G₀W₀ from r²SCAN, on HSE06's structure": 1.67}, "valence_band_from_the_vacuum_eV": {"HSE06": -5.22, "screened hybrid": -5.4, "r²SCAN+rVV10": -5.08, "rev-vdW-DF2": -5.08, "r²SCAN+rVV10 with spin–orbit coupling": -4.95}, "static_screening_length_in_r²SCAN+rVV10_Å": 67.6, "carriers_trapped_by_the_perfect_sheet": {"about": "In the same cells and methods, the sheet with no defect was searched for a pair of holes or of electrons that traps itself, from joined atoms and broken bonds, and in HSE06 for a single carrier, from a few distortions. A positive depth means that they are lower trapped than in the band, and a negative one that the state is metastable. No barrier to trapping was calculated, and none of this was checked against a measurement.", "states": [{"carriers": "an electron", "structure_in_HSE06": "No bond is made or broken. The largest moment is 0.78 μB, on Mo.", "transition": "(0/-1)", "below_the_conduction_band_eV": {"HSE06": -0.06, "screened hybrid": 0.02}}, {"carriers": "two electrons", "structure_in_HSE06": "No bond is made or broken. The largest moment is 0.80 μB, on Mo.", "transition": "(0/-2)", "below_the_conduction_band_eV": {"HSE06": -0.33, "screened hybrid": -0.24}}]}, "formation_energy_eV_per_formula_unit": {"HSE06": -1.0, "r²SCAN+rVV10": -0.66, "rev-vdW-DF2": -0.53}}, "formation_energy_when_neutral_eV": {"from α-S": {"HSE06": 1.01, "r²SCAN+rVV10": 0.95, "rev-vdW-DF2": 0.97}}, "energy_released_as_the_free_neutral_atom_joins_the_sheet_eV": {"HSE06": 1.82, "r²SCAN+rVV10": 2.12, "rev-vdW-DF2": 2.18}, "charge_with_the_Fermi_level_at_mid_gap": {"HSE06": "0", "screened hybrid": "0", "r²SCAN+rVV10": "0", "rev-vdW-DF2": "0"}, "charges_stable_within_the_gap": {"HSE06": [0, -1], "screened hybrid": [0, -1]}, "charge_transition_levels": [{"transition": "(0/-1)", "from_the_vacuum_eV": {"HSE06": -3.71, "screened hybrid": -3.65, "r²SCAN+rVV10": -3.71, "r²SCAN+rVV10 with spin–orbit coupling": -3.7}, "above_the_valence_band_eV": {"HSE06": 1.5, "screened hybrid": 1.75, "r²SCAN+rVV10": 1.36, "r²SCAN+rVV10 with spin–orbit coupling": 1.25}, "below_the_conduction_band_eV": {"HSE06": 0.07, "screened hybrid": 0.15, "r²SCAN+rVV10": -0.19, "r²SCAN+rVV10 with spin–orbit coupling": -0.21}, "notes_on_the_results": {"caution": ["In HSE06 and the screened hybrid the perfect sheet's own level for trapped electrons is deeper than this one or within 0.2 eV of it, so in this step the defect holds them little better, if at all."]}}], "agreement_of_the_methods": "HSE06, r²SCAN+rVV10 and rev-vdW-DF2 agree on the sign of the formation energy from the elements, and span 0.06 eV, or 6% of the largest. HSE06, screened hybrid, r²SCAN+rVV10 and rev-vdW-DF2 agree on its charge at mid-gap. From the vacuum, the 3 functionals' (0/-1) levels span 0.06 eV, or 4% of HSE06's gap.", "states": [{"charge": 0, "method": "HSE06", "net_spin_μB": 0, "structure": "One S lies 2.08 Å beyond the sheet's outer plane of atoms, in line with a site of Te along the normal, with 1 Te at 2.26 Å.", "Bader_charges_e": ["S -0.66"], "one_electron_levels_in_the_gap_eV": {"HSE06": [], "r²SCAN+rVV10 with spin–orbit coupling": []}, "nearest_atoms": ["S 0.00 0.00 3.86", "Te 0.00 0.00 1.60", "Te -1.76 -3.05 1.81", "Te -3.52 0.01 1.80", "Te 1.76 -3.05 1.81", "Te -1.76 3.05 1.80", "Te 1.77 3.05 1.80", "Te 3.52 0.00 1.81"]}, {"charge": -1, "method": "HSE06", "net_spin_μB": 1, "structure": "One S lies 2.03 Å beyond the sheet's outer plane of atoms, in line with a site of Te along the normal, with 1 Te at 2.28 Å.", "largest_moments_μB": ["Mo 0.74", "Mo 0.73", "Mo -0.43", "Mo -0.08", "Mo -0.08", "Mo 0.07", "Mo -0.06"], "Bader_charges_e": ["S -0.72"], "one_electron_levels_in_the_gap_eV": {"HSE06": ["0.66: up, filled, 69% on Mo, 28% on Te", "0.22: down, filled, 68% on Mo, 30% on Te"], "r²SCAN+rVV10 with spin–orbit coupling": ["0.11: filled", "0.74: filled"]}, "charge_correction_eV": 0.73, "nearest_atoms": ["S 0.00 0.00 3.81", "Te 0.07 -0.04 1.53", "Te -1.72 3.02 1.80", "Te -3.48 -0.02 1.80", "Te 1.80 3.10 1.85", "Te -1.79 -3.11 1.86", "Te 3.55 -0.02 1.79", "Te 1.79 -3.07 1.78"]}], "lowest_neutral_shapes_of_the_search": [{"method": "r²SCAN+rVV10, roughly, in the small cell", "above_the_lowest_eV": 0.0, "net_spin_μB": 0, "structure": "One S lies 2.09 Å beyond the sheet's outer plane of atoms, in line with a site of Te along the normal, with 1 Te at 2.26 Å."}, {"method": "r²SCAN+rVV10, roughly, in the small cell", "above_the_lowest_eV": 1.71, "net_spin_μB": 0, "structure": "One S lies 0.83 Å beyond the sheet's outer plane of atoms, bridging two atoms, with 3 Te at 2.32 and 2.84 (×2) Å and 1 Mo at 2.59 Å. Of the host's atoms, these have drawn together: Te–Te from 3.54 to 3.06 Å and Te–Te from 3.54 to 3.07 Å. Of the host's atoms, these have drawn apart: Mo–Te from 2.72 to 3.68 Å."}], "run_times": ["r²SCAN+rVV10 single point in our DFT code (36 atoms): 14 s on 4 vCPUs (AMD EPYC).", "r²SCAN+rVV10 rough relaxations of the search, up to eight in turn, in our DFT code, 12 runs (37 atoms): 149 to 2,182 s each on 4 vCPUs (AMD EPYC, Intel Xeon).", "relaxations with a learned potential, and not DFT (37 atoms): 6 s on one shared H100.", "relaxations with the learned potential PET-MAD, and not DFT (37 atoms): 86 s on 16 vCPUs (AMD EPYC).", "r²SCAN+rVV10 single point in our DFT code, 5 runs (108 to 109 atoms): 39 to 108 s each on 16 vCPUs (AMD EPYC).", "r²SCAN+rVV10 relaxation in our DFT code, 6 runs (109 atoms): 91 to 422 s each on 16 vCPUs (AMD EPYC, Intel Xeon).", "HSE06 single point in our DFT code (108 atoms): 14 s on one H100.", "HSE06 relaxation in our DFT code, 4 runs (109 atoms): 12 to 30 s each on one H200.", "HSE06 relaxation in our DFT code, 3 runs (109 atoms): 23 to 40 s each on one H100.", "HSE06 search for a lower electronic state in our DFT code, 2 runs (109 atoms): 54 to 55 s each on one H200.", "r²SCAN+rVV10 search for a lower electronic state in our DFT code, 3 runs (109 atoms): 465 to 4,879 s each on 16 vCPUs (Intel Xeon).", "screened hybrid single point in our DFT code (108 atoms): 31 s on one H200.", "screened hybrid single point with a search for a lower electronic state in our DFT code, 2 runs (109 atoms): 49 to 140 s each on one H200.", "rev-vdW-DF2 single point in our DFT code (108 atoms): 26 s on 16 vCPUs (AMD EPYC).", "rev-vdW-DF2 relaxation with a search for a lower electronic state in our DFT code, 3 runs (109 atoms): 71 to 671 s each on 16 vCPUs (AMD EPYC, Intel Xeon).", "r²SCAN+rVV10 spin–orbit single point in our DFT code (108 atoms): 15 s on one H200.", "r²SCAN+rVV10 spin–orbit single point with a search for a lower electronic state in our DFT code, 2 runs (109 atoms): 22 to 53 s each on one H200.", "HSE06 search for a lower electronic state in our DFT code (109 atoms): 207 s on one H100.", "screened hybrid single point with a search for a lower electronic state in our DFT code (109 atoms): 5,415 s on 32 vCPUs (AMD EPYC).", "r²SCAN+rVV10 spin–orbit single point with a search for a lower electronic state in our DFT code (109 atoms): 1,231 s on 32 vCPUs (Intel Xeon)."]}